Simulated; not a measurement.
{"formula": "WAl12", "space_group": "Im-3", "property": "pair of antisites", "of": {"defect": "Al and W on each other's sites", "charge": 0}, "method": {"name": "r²SCAN supercell, relaxed in a fixed cell", "program": "dft", "known_error": "It wasn't checked against measurement; in seven tests a larger cell changed it by up to 0.34 eV, and may change it by more where the two atoms aren't neighbours or leave their sites."}, "notes": ["Two nearby atoms of unlike elements, from among Al and W, were exchanged in a supercell of 52 atoms that repeats every 10.7 Å, and all atoms were relaxed in the fixed cell.", "The values leave out spin–orbit coupling."], "structure": {"cell": {"a": 7.539}, "sites": [["W", "2a", 0, 0, 0], ["Al", "24g", 0, 0.1869, 0.3074]], "relaxed_in": "r²SCAN", "starting_structure": "a calculated one from the Materials Project"}, "values": {"energy_to_exchange_two_nearby_atoms_eV": 1.82}, "ground_state": {"method": "r²SCAN", "program": "dft", "energy_above_hull_meV_per_atom": 17, "magnetic_order": "none"}, "notes_on_the_results": {"notes": ["The pair is Al–W (2.71 Å), whose exchange takes 1.82 eV.", "The mean distance to the atoms that were nearest to each site goes from 2.81 to 2.75 Å with W on Al's site (11 Al, which end at 2.63 to 2.96 Å) and from 2.71 to 2.76 Å with Al on W's site (1 W and 11 Al, which end at 2.63 to 2.82 Å).", "A learned potential (PET-OMat) gave DFT its first guess, and found no other low minimum by pushing the atoms around this pair, leaving aside any in which it goes back."]}, "run_times": {"this_property": ["The learned potential PET-OMat, relaxations of a supercell with an antisite pair (52 atoms, 1 defect position): 18 s on 16 vCPUs (Intel Xeon).", "r²SCAN relaxation in a fixed cell, 2 runs (52 atoms, 16 k-points): 24 s (5 steps) and 31 s (4 steps) on 16 vCPUs (AMD EPYC).", "r²SCAN single point, 3 runs (52 atoms): from 26 s (16 k-points, spin-polarised) to 98 s (6×6×6 k-mesh) on 16 vCPUs (AMD EPYC), summing to 2.6 min.", "r²SCAN single point, 2 runs (13 atoms): 5 s (4×4×4 k-mesh) and 11 s (864 k-points) on 4 vCPUs (AMD EPYC).", "Together these used 62 vCPU-minutes.", "Its runs, timed or not, include those on the perfect crystal."]}}